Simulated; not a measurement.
{"formula": "Rh2AuSi", "space_group": "P4/mmm", "property": "plasma frequency and Fermi velocity", "method": {"name": "r²SCAN", "program": "The DFT code and BoltzTraP2 26.3.1", "known_error": "In our tests on 28 metals, its plasma frequencies missed the measured ones by 13% in the median and were mostly too high, most of all in the magnets Fe and FeSn, at 1.7 and 2.6 times the measured."}, "notes": ["BoltzTraP2 interpolated the bands from 324 irreducible k-points. The sums over the Fermi surface are at 300 K, without spin–orbit coupling. The plasma frequency is Drude's, unscreened. All electrons are taken to have one mean free path λ, which isn't calculated. Correlations that make electrons heavier are left out."], "values": {"plasma_frequency_eV": 5.55, "rms_fermi_velocity_1e5_m_per_s": 5.75, "resistivity_times_mean_free_path_1e-16_ohm_m2": 10.2, "lowest_plasma_frequency_eV": 4.27, "highest_plasma_frequency_eV": 6.09, "resistivity_times_mean_free_path_along_best_axis_1e-16_ohm_m2": 8.47, "resistivity_times_mean_free_path_along_worst_axis_1e-16_ohm_m2": 17.6}, "structure": {"cell": {"a": 2.858, "c": 6.933}, "sites": [["Rh", "2g", 0, 0, 0.3001], ["Au", "1c", 0.5, 0.5, 0], ["Si", "1d", 0.5, 0.5, 0.5]], "relaxed_in": "r²SCAN", "starting_structure": "a calculated one from the Alexandria database"}, "ground_state": {"method": "r²SCAN", "program": "dft", "energy_above_hull_meV_per_atom": 54, "magnetic_order": "none"}, "notes_on_the_results": {"notes": ["The plasma frequency is 6.09 eV in the ab plane and 4.27 along c, with a root mean square of 5.55. On their own k-mesh, these sums have 0.50 states per eV and atom at the Fermi level.", "The resistivity times λ is 8.47 × 10⁻¹⁶ Ω m² in the ab plane and 17.6 along c, with a harmonic mean of 10.2."]}, "run_times": {"this_property": ["r²SCAN single point with band energies, 3 runs (4 atoms, 768 k-points): from 12 s (bands at 135 k-points) to 17 s (bands at 320 k-points) on 4 vCPUs (Intel Xeon), summing to 46 s.", "BoltzTraP2, band interpolation and Boltzmann transport, 2 runs (4 atoms, 6 bands): 11 s (324 irreducible k-points) and 12 s (135 irreducible k-points) on 4 vCPUs (AMD EPYC).", "Together these used 4.6 vCPU-minutes."]}}